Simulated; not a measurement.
{"formula": "Ba3SrAu2", "space_group": "C2/m", "property": "magnetic moments under pressure", "method": {"name": "r²SCAN+rVV10, from cells of slightly less and more volume with the shape and atoms relaxed, at 0 K", "program": "dft", "known_error": "In our tests of r²SCAN on three strongly magnetic metals, the net moment's fall with pressure was within 12% of the measured one in two of them, but three times too small in YFe₂, and in 29 crystals whose d ln m/d ln V was 1 or more, another meta-GGA found no magnetic order in half, and typically differed by a factor of two in the rest."}, "notes": ["Its molecules, chains or layers are only weakly bound to one another, so the modulus, and any slope per GPa, is rough.", "The values leave out spin–orbit coupling."], "caution": "The crystal's structure or ground state is in some doubt; see the notes after the results.", "values": {"log_moment_slope_with_log_volume": -2.69, "hydrostatic_bulk_modulus_GPa": 13.2}, "structure": {"cell": {"a": 20.11, "b": 4.652, "c": 14.93, "beta": 127.53}, "sites": [["Ba", "4i", 0.0591, 0, 0.1892], ["Ba", "4i", 0.1863, 0, 0.559], ["Ba", "4i", 0.3089, 0, 0.9402], ["Sr", "4i", 0.442, 0, 0.3088], ["Au", "4i", 0.123, 0, 0.8684], ["Au", "4i", 0.3758, 0, 0.6257]], "relaxed_in": "r²SCAN+rVV10", "starting_structure": "a calculated one from the Alexandria database"}, "ground_state": {"method": "r²SCAN+rVV10", "program": "dft", "energy_above_hull_meV_per_atom": 30, "magnetic_order": "ferromagnetic", "kind_of_order_is_decided_in_this_method": false}, "notes_on_the_results": {"notes": ["With 2% less and more volume (steps of 0.02 in ln V), and the shape and atoms relaxed, in the same magnetic order, the pressure changes by +0.27 and −0.26 GPa, which is a bulk modulus of 13.2 GPa. Each 1% of volume changes a by 0.40%, b by 0.26% and c by 0.51%, and the angles too.", "The integral of the spin density's size, which is 0.15 μB per atom, changes by +5.43% when squeezed and by −5.32% when stretched, so d ln m/d ln V is −2.69. The net moment changes by +0.007 and −0.008 μB per formula unit.", "The remaining notes are on the crystal's structure and ground state.", "The magnetic order is undecided, since no order with opposed spins was tried. DFT often gives a metal weak moments that the real one lacks, so this one's may not be real."]}, "run_times": {"this_property": ["r²SCAN+rVV10 relaxation in a fixed cell, 9 runs (12 atoms, 192 k-points, spin-polarised): from 86 s to 6.6 min (both of those: 3 steps) on 16 vCPUs, summing to 35 min."]}}